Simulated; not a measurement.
{"formula": "Sc5ZrPt6", "space_group": "Immm", "property": "electric field gradients and quadrupole couplings", "method": {"name": "r²SCAN", "program": "dft", "known_error": "In our tests on 74 crystals, 83 quadrupole couplings of various elements lay typically 10% from the measured ones, and within 25% four times in five, though small ones can be far off."}, "notes": ["Spin–orbit coupling is left out, which can move the gradients at and beside Pt. In our tests it moved some heavy elements' by next to nothing, and Bi's in Bi₂Se₃ by over half."], "caution": "Some of these results are doubtful; see the notes after them.", "structure": {"cell": {"a": 4.656, "b": 6.626, "c": 13.965}, "sites": [["Sc", "2a", 0, 0, 0], ["Sc", "4i", 0, 0, 0.3298], ["Sc", "4j", 0.5, 0, 0.166], ["Zr", "2d", 0.5, 0, 0.5], ["Pt", "4h", 0, 0.242, 0.5], ["Pt", "8l", 0, 0.2514, 0.1642]], "relaxed_in": "r²SCAN", "starting_structure": "a calculated one from the Alexandria database"}, "values": {"sites": null}, "ground_state": {"method": "r²SCAN", "program": "dft", "energy_above_hull_meV_per_atom": 52, "magnetic_order": "none"}, "notes_on_the_results": {"notes": ["The gradients are for atoms at rest. Vzz is the tensor's principal value of largest size, in 10²¹ V/m², and η its asymmetry. A site's number counts its element's sites in the structure's order. None is given as a value, since a gradient at Pt didn't settle.", "The gradient at Pt1 didn't settle, since its Vzz of about +0.82 changes by 0.56 on a coarser mesh of k-points.", "The gradient at Pt2 didn't settle, since its Vzz of about −0.38 changes by 0.33 on a coarser mesh of k-points.", "Vzz at other sites: Sc1 +0.82, Sc2 +0.11, Sc3 +0.24, Zr +0.31. Vzz at Sc2, Sc3 and Zr is unsure, since it changes much with the k-points.", "At another element's site that isn't called unsure, a coarser mesh of k-points may change the gradient by up to a quarter, or by 0.04 × 10²¹ V/m² where it is small."]}, "run_times": {"this_property": ["r²SCAN single point with electric field gradients, 2 runs (12 atoms, 800 eV cutoff): 26 s (432 k-points) and 39 s (960 k-points) on 16 vCPUs."]}}